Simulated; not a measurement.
{"formula": "Ba6MgAg5", "space_group": "Cmmm", "property": "Bader charges", "method": {"name": "r²SCAN, with Bader's analysis of the density", "program": "our DFT code", "known_error": "In our tests on over 100 crystals, our DFT code's and VASP's mean charges of an element differed by 0.01 e in the median, and by about 0.3 e at most, in perchlorates, where our DFT code's match a calculation with all the electrons."}, "notes": ["Sites are numbered by element in the order of the structure's list, and are given only where an element's atoms differ by 0.05 e or more.", "A Bader charge is not an oxidation state: in a salt it's usually smaller, and in an alloy it also counts how the atoms share the space.", "Our own script averages the atoms' charges, and gives any maximum of the density on a bond between two like atoms of a non-metal or metalloid to those atoms.", "Electrons between the atoms, as in an electride, count as an atom's unless the density has a maximum there."], "structure": {"cell": {"a": 5.819, "b": 17.557, "c": 8.254}, "sites": [["Ba", "4k", 0, 0, 0.2631], ["Ba", "8n", 0, 0.3285, 0.2511], ["Mg", "2b", 0.5, 0, 0], ["Ag", "2c", 0.5, 0, 0.5], ["Ag", "4i", 0, 0.1528, 0], ["Ag", "4j", 0, 0.1681, 0.5]], "relaxed_in": "r²SCAN", "starting_structure": "a calculated one from the Alexandria database"}, "values": {"mean_charges_e": {"Ba": 1.09, "Mg": -0.55, "Ag": -1.2}, "charges_of_unlike_sites_e": {"Ag1": -1.21, "Ag2": -1.24, "Ag3": -1.14}, "mean_basin_volumes_Å3": {"Ba": 31.3, "Mg": 36.0, "Ag": 39.6}}, "ground_state": {"method": "r²SCAN", "program": "our DFT code", "energy_above_hull_meV_per_atom": 55, "magnetic_order": "none"}, "run_times": {"this_property": ["Our DFT code, r²SCAN single point with Bader charges (12 atoms, 192 k-points): 74 s on 4 vCPUs (AMD EPYC)."]}}